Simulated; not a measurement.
{"step": "Cu(cyclo[CCH2CH2CHCHCH2CH2CH])* → Cu* + cyclo[CCH2CH2CHCHCH2CH2CH]*", "face": "θ-CuAl₂(001)", "about": "Part of a network of reactions for the thermal atomic layer deposition of CuAl2 on itself. The slab was cut from the crystal at rev-vdW-DF2's lattice (a = 6.044, c = 4.870 Å), and is 7.1 Å thick, with its lowest 55% of atoms held and Al outermost. In rev-vdW-DF2 it had the lowest surface energy of 29 endings of 9 low-index faces that aren't polar, each in its smallest cell, at chemical potentials midway between those of the film's equilibria with its two neighbouring solids. In rev-vdW-DF2's tests of this slab with Cl, CO and an adatom, a finer k-mesh than the energies' moved an energy of adsorption by up to 0.07 eV (5.8%), a wider cell (where the site was the same) by 0.02 eV (1.8%), and more held layers by 0.10 eV (8.0%), where the percentages are of those energies' mean size. The film is taken to be this form of the crystal, though it may grow in another, or be amorphous.", "method": "Plane-wave PAW DFT in our DFT code. rev-vdW-DF2 made the structures and vibrations, from starts that learned potentials proposed, and r²SCAN+rVV10, optB88-vdW and RPBE are single points on those structures. optB88-vdW is close kin to rev-vdW-DF2, so their agreement shows little, and RPBE has no dispersion, so it binds large fragments too weakly. A star marks what is adsorbed. Each fragment is alone in its cell on a clean face, where a film that grows is crowded and rough. Energies are electronic, with no zero-point energy unless they say so. The slab is Al64Cu24, with its lowest 48 atoms held, in a cell of 1.46 nm² by 25 Å, with a dipole correction. Its k-mesh is 3×3 for structures and 3×3 for energies, which are extrapolated from a Gaussian smearing of 0.2 eV. Each energy had a search for lower electronic states. rev-vdW-DF2's also tested for a magnet, and the other methods have spin only where it found one. Wavenumbers are with the slab held still, so by the reduced mass the stretch of a bond to one of its atoms is too low, by up to about half where that atom is much the lighter. Reactants and products are each at their lowest found, and apart, from runs that aren't among those timed here. Atoms count as bonded within 1.22 times the sum of their covalent radii plus 0.1 Å, and hollows of different stacking aren't told apart.", "search": "The learned potential PET-MAD began 32 scans, and refined the lowest, which it also tried at 24 other places. Another learned potential climbed from 32 copies of the lowest tops. DFT tried 4 of the lowest paths, and a lower one may exist. Moves between sites and conformers are taken to be faster than the step. One calculator jumped between all these structures, which is the likely cause of any warning on its trajectory's energy.", "known_errors": ["Against 15 barriers of small molecules on Ru, Rh, Ir and NiAl, derived from measurements (three are those of functionals that match molecular beams, one of them RPBE), the mean absolute error was 0.41 eV (46% of the mean size) in rev-vdW-DF2, 0.50 (55%) in r²SCAN+rVV10, 0.35 (39%) in optB88-vdW and 0.16 (18%) in RPBE. On average rev-vdW-DF2 put the 7 from the gas 0.56 eV (77%) too low, the 5 splittings on the surface 0.29 eV (31%) too low and the 3 recombinations 0.28 eV (22%) too high. In rev-vdW-DF2, 29 differences between them of over 0.2 eV (0.87 on average) were 58% off, and 86% had the right sign. So rev-vdW-DF2 missed our pass mark (0.2 eV and 25%, with differences under 50% off and 85% right in sign). RPBE met it. Trends between faces are barely tested. No measured case had a halogen, a precursor or a large ligand, or was on Mo or a silicide.", "In all 26 whole reactions that were checked against tabulated enthalpies (of metal halides, carbonyls and RuO₄), all four methods put the way from the gaseous precursor to the film too far uphill, by a mean 1.6 to 1.9 eV a molecule (47% to 57% of the mean size). Their spread doesn't show this error, and how it's shared among the steps is unknown.", "A random 162 steps were searched again on PET-MAD alone, about three times as hard and from another seed. In rev-vdW-DF2 its top was over 0.1 eV lower (about 14% of a typical barrier) in 24, and that much higher in 11. Only 10 of the lower ones were converged saddles that lead to the products, and those were at most 0.5 eV lower.", "As a test of the program alone, VASP made r²SCAN+rVV10 single points on the same structures for 1099 steps of smaller fragments without spin. Its barriers differed from our DFT code's by a mean 0.004 eV (0.6% of their mean size), and by at most 0.03."], "outcome": "The top is a saddle that was converged on DFT's forces, with a negative curvature along its mode. DFT relaxations from its two sides gave the structures before and after it. Those could stop at 0.05 eV/Å, so either may be a shelf and no true minimum.", "top_above_the_reactants_eV": {"rev-vdW-DF2": 0.44, "r²SCAN+rVV10": 0.67, "optB88-vdW": 0.28, "RPBE": 0.34, "range": "0.39 eV, 90% of their mean size (0.39 eV without RPBE)"}, "reaction_energy_eV": {"rev-vdW-DF2": -0.02, "r²SCAN+rVV10": 0.0, "optB88-vdW": -0.1, "RPBE": -0.02, "range": "0.10 eV, of values near zero (0.10 eV without RPBE)", "signs": "too near zero to tell"}, "rates": {"about": "By transition-state theory, at kT/h over the highest in free energy of the top and the two sides, with no tunnelling, diffusion or count of equivalent paths. Where two fragments meet, a constant is per site, and is to be multiplied by both coverages. The adsorbate's atoms vibrate harmonically on a rigid slab, with imaginary modes and those under 50 cm⁻¹ raised to that, which understates the entropy of what is loosely bound.", "°C": [200, 300, 400], "forward": {"rev-vdW-DF2_zero_point_change_to_the_top_eV": -0.01, "rev-vdW-DF2_prefactor_over_the_top_at_300_°C_per_s": "8.3e+12", "log10_rate_constant_per_s": {"rev-vdW-DF2": [8.4, 9.2, 9.8], "r²SCAN+rVV10": [5.9, 7.2, 8.0], "optB88-vdW": [10.1, 10.6, 11.0], "RPBE": [9.4, 10.0, 10.5], "range": [4.2, 3.4, 3.0], "range_without_RPBE": [4.2, 3.4, 3.0]}}, "backward": {"rev-vdW-DF2_zero_point_change_to_the_top_eV": -0.01, "rev-vdW-DF2_prefactor_over_the_top_at_300_°C_per_s": "3.4e+12", "log10_rate_constant_per_s": {"rev-vdW-DF2": [7.8, 8.6, 9.2], "r²SCAN+rVV10": [5.5, 6.7, 7.6], "optB88-vdW": [8.6, 9.3, 9.8], "RPBE": [8.7, 9.4, 9.9], "range": [3.2, 2.7, 2.3], "range_without_RPBE": [3.1, 2.6, 2.2]}}}, "in_rev-vdW-DF2": {"apart": {"Cu(cyclo[CCH2CH2CHCHCH2CH2CH])*": "Cu to 4 Al and 1 Cu; C to 2 Al; C to 1 Al", "Cu*": "Cu to 4 Al and 2 Cu", "cyclo[CCH2CH2CHCHCH2CH2CH]*": "C to 2 Al; C to 1 Al"}, "along_the_path": {"before": {"eV_against_the_top_on_the_structures_mesh": -0.33, "parting_Cu1–C11_Å": 2.2, "bonded": "Cu to 4 Al; C to 2 Al; C to 1 Al"}, "top": {"eV_against_the_top_on_the_structures_mesh": 0.0, "parting_Cu1–C11_Å": 3.34, "bonded": "Cu to 4 Al; C to 2 Al; C to 1 Al"}, "after": {"eV_against_the_top_on_the_structures_mesh": -0.39, "parting_Cu1–C11_Å": 4.06, "bonded": "Cu to 5 Al and 2 Cu; C to 2 Al; C to 1 Al"}}, "at_the_top": {"bonds_to_the_slab_Å": {"Cu1–Al(s)": [2.34, 2.34, 2.48, 2.88], "C2–Al(s)": [2.04, 2.05], "C3–Al(s)": [2.03]}, "own_bonds_Å": {"C2–C3": 1.55, "C3–C5": 1.55, "C5–C8": 1.53, "C8–C11": 1.5, "C11–C13": 1.34, "C13–C15": 1.5, "C2–C18": 1.53, "C15–C18": 1.56}, "bader_charge_e": -3.02, "bader_charges_e": {"Cu1": -1.02, "C2": -1.23, "C3": -0.59, "C5": 0.05, "C8": 0.03, "C11": -0.07, "C13": -0.04, "C15": 0.05, "C18": 0.04}, "work_function_eV": {"clean": 4.06, "with_it": 4.02}, "largest_move_of_a_slab_atom_Å": 0.96, "wavenumbers_cm-1": "67 69 79 87 115 137 160 186 206 236 285 314 336 354 429 486 538 635 665 708 753 795 831 855 873 940 958 962 976 993 1031 1060 1093 1145 1176 1186 1203 1249 1268 1271 1308 1327 1344 1377 1389 1393 1428 1464 1642 2742 2792 2818 2865 2891 2904 2934 2952 2986 3006 3033", "structure_Å": "Cu1 0.00 0.00 1.15; C2 -3.38 3.12 1.53; C3 -4.64 2.37 2.04; H4 -5.43 3.12 2.26; C5 -4.55 1.49 3.31; H6 -4.60 2.12 4.22; H7 -5.47 0.87 3.35; C8 -3.36 0.54 3.45; H9 -3.35 -0.15 2.57; H10 -3.56 -0.14 4.30; C11 -1.97 1.08 3.62; H12 -1.21 0.29 3.59; C13 -1.53 2.33 3.83; H14 -0.44 2.45 3.92; C15 -2.34 3.59 3.90; H16 -3.24 3.44 4.51; H17 -1.75 4.37 4.40; C18 -2.78 4.13 2.51; H19 -3.48 4.97 2.71; H20 -1.88 4.61 2.05; Al(s) -2.03 1.96 0.54; Al(s) -1.98 -0.96 0.35; Al(s) 0.96 2.00 0.42; Al(s) 1.58 -1.64 0.17; Al(s) -4.08 4.15 -0.10; Al(s) -5.41 1.47 0.39"}}, "doubts": ["Some of these results are doubtful; see the notes after them."], "notes_on_the_results": {"doubts": ["Cu(cyclo[CCH2CH2CHCHCH2CH2CH])* moves an atom of the slab by 0.76 Å, so it doesn't simply lie on the face as that was cut.", "Cu* moves distant atoms of the slab by up to 0.63 Å, so its energy may include a change of the face itself.", "On a rigid slab the saddle has no imaginary mode, so its lowest one is left out of the rates.", "The top moves an atom of the slab by 0.96 Å, so it doesn't simply lie on the face as that was cut."]}, "run_times": ["a search for a fragment's poses with the learned potential PET-MAD (108 atoms): 1,089 s on 16 vCPUs (Intel Xeon).", "a search for a step's saddles with the learned potential PET-MAD (108 atoms): 1,295 s on 16 vCPUs (Intel Xeon).", "rev-vdW-DF2 search for a saddle and its ends in our DFT code, with the learned potential PET-MAD choosing the steps, 2 runs (108 atoms): 453 to 1,422 s each on 32 vCPUs (AMD EPYC, Intel Xeon).", "rev-vdW-DF2 relaxation of a slab in our DFT code (88 atoms): 45 s on 16 vCPUs (AMD EPYC).", "rev-vdW-DF2 single point on a slab in our DFT code, with a search for lower electronic states, 3 runs (88 to 108 atoms): 29 to 383 s each on 16 vCPUs (AMD EPYC, Intel Xeon).", "r²SCAN+rVV10 single point on a slab in our DFT code, with a search for lower electronic states, 2 runs (88 to 108 atoms): 112 to 409 s each on 16 vCPUs (AMD EPYC, Intel Xeon).", "optB88-vdW single point on a slab in our DFT code, with a search for lower electronic states, 2 runs (88 to 108 atoms): 32 to 63 s each on 16 vCPUs (AMD EPYC, Intel Xeon).", "RPBE single point on a slab in our DFT code, with a search for lower electronic states, 2 runs (88 to 108 atoms): 34 to 40 s each on 16 vCPUs (AMD EPYC).", "searches for saddles and their ends with a learned potential, and not DFT (108 atoms): 41 s on one shared H100.", "rev-vdW-DF2 force constants of an adsorbate by finite differences in our DFT code, 4 runs (108 atoms): 809 to 972 s each on 16 vCPUs (AMD EPYC)."]}